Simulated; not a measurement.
{"material": "amorphous SiO₂/largely crystalline HfO₂ with an oxide layer of 75% Tc and 25% Te", "family": "dipole layers between amorphous silica and largely crystalline hafnia", "design": {"dopant": "Te", "codopant": "Tc", "share": 75}, "added_cations_1e14_per_cm2": {"Tc": 5.44, "Te": 1.81}, "method": "Learned potentials made this structure. NEP89 quenched the two films, and PET-MAD relaxed them, and then, with every mass set to 25 u, melted the middle of the stack at 5000 K, held it at 3200 K for 4.5 ps, cooled it to 1400 K in 9 ps and then to 100 K, and relaxed it. r²SCAN at 500 eV (PAW, Γ point, dipole correction) then relaxed it for up to 12 steps, towards 0.12 eV/Å. Atoms tagged 0 stayed where the potentials put them, and those tagged 2 moved as one body. The undoped stacks' and crystalline oxides' values were calculated beforehand in the DFT code, with the same PAW files. A threshold shift is the vacuum step of a blank, which is the same stack with a layer of HfO₂, less this stack's. In trials with Tc alone, no chain of bonds joined the silica to the hafnia in 8 of 11 cells. The shift of such a cell is that of two separate faces with the oxide between them, and not of a bonded gate stack.", "check_against_measurements": "This method missed its check: for six elements, differences between mean shifts were 0.32 V off, where 0.25 was allowed and predicting no change gives 0.44. That supports a large change's direction, and not its size. The other quantities are unchecked. No measured shift was compared for Tc. No measured shift was compared for Te.", "limits": "There is no silicon channel, gate metal or fixed charge, and the layer was put at the interface by hand. The potentials have no explicit long-range electrostatics. PET-MAD's energies favour large dipoles more than r²SCAN's do, so it probably exaggerates differences between layers. The slab's free faces can set its gap. The melt's height is fixed by an assumed volume for each oxide, which the added thickness mostly repeats.", "note": "This is one small glass. Its step scatters from glass to glass by 0.6 to 1.2 V, depending on the layer, so only the mean of many is a prediction. A state's shares are as the DFT code divides it among the atoms, and another division would give other shares.", "zero_of_the_shifts": "The blank only adds HfO₂ to HfO₂, which should shift nothing, yet its vacuum step lies 0.26 ± 0.05 V from that of the stack with no layer, for an unknown cause. So the zero of these shifts is unsure by about that much, and those from the blank were mostly more negative than the measured ones.", "left_out_of_the_mean_because": "the gap was under 0.2 eV", "r2SCAN": {"vacuum_step_hafnia_less_silica_eV": 0.263, "slab_gap_eV": 0.057, "highest_filled_state_shares": {"O": 0.95, "Si": 0.0, "Hf": 0.05, "Tc": 0.0, "Te": 0.0}, "lowest_empty_state_shares": {"O": 0.48, "Si": 0.0, "Hf": 0.0, "Tc": 0.49, "Te": 0.03}, "threshold_shift_V": -2.262, "largest_force_left_eV_per_angstrom": 3.467, "dopants": {"Tc": {"effective_coordination_number": 3.84, "oxygen_bond_angstrom": 1.726, "share_of_its_oxygens_on_Si": 0.0, "share_of_its_oxygens_on_Hf": 0.26}, "Te": {"effective_coordination_number": 2.83, "oxygen_bond_angstrom": 1.863, "share_of_its_oxygens_on_Si": 0.0, "share_of_its_oxygens_on_Hf": 0.5}}, "Si_O_Si_bridges": 48, "oxygens_on_one_Si": 0, "O_O_bonds": 0}, "structure_from_the_learned_potentials": {"cell_angstrom": [10.5, 10.5, 32.0], "elements": "O O O O Si O O Si O O O Si O O Si O O Si O O O O O O O O O O Si O Si O Si O O Si O Si O O O O Si O Si O O Si O O Si Si Si O O Si O O O O O Si Si O Si Si O Si Si Si O O O O O O O O O O O Hf Hf O Hf Hf O O O O O O O O O O O O O Hf O Hf O Hf O O O Hf O O O O Hf O O O O O Hf O Hf O Hf Hf Hf Hf Hf Hf Hf Hf O O O Hf Hf O O Hf O O O Hf O Hf O O O Tc O O O O O O O O O O Tc O Tc Te Tc O O O O O Tc Tc O O O O Te O O", "tags": "101111010100111100110011010010011000100010010101010101110000000101001001112111112221212111222121222222121211122211112212112111112122122222221112111111111111111111111111111111111", "positions_angstrom": [[1.32, 1.924, 10.011], [8.316, 8.392, 5.515], [4.868, 3.928, 11.774], [4.068, 7.144, 19.191], [1.442, 1.866, 11.636], [8.782, 4.714, 12.249], [6.318, 6.711, 5.336], [4.432, 2.346, 11.619], [1.421, 1.264, 5.59], [5.661, 1.523, 12.395], [6.534, 1.057, 6.015], [5.37, 5.598, 6.028], [4.541, 9.397, 10.433], [4.382, 5.054, 9.576], [8.555, 8.852, 11.573], [0.218, 2.815, 12.169], [9.181, 1.003, 5.656], [1.27, 0.757, 8.887], [6.619, 0.578, 10.193], [8.153, 2.163, 11.768], [0.269, 9.429, 5.791], [5.67, 9.144, 5.823], [8.108, 7.424, 12.211], [3.306, 7.434, 9.208], [2.613, 5.385, 7.631], [6.664, 5.588, 10.961], [7.86, 4.992, 8.192], [8.038, 2.604, 7.373], [5.077, 5.366, 10.996], [3.978, 0.631, 5.791], [2.709, 4.539, 6.247], [9.106, 6.175, 10.135], [3.667, 8.03, 10.682], [3.137, 3.019, 6.544], [5.168, 0.045, 8.088], [8.206, 8.943, 8.415], [1.149, 9.853, 9.685], [0.126, 0.5, 6.174], [1.202, 4.577, 5.654], [2.591, 0.856, 7.96], [2.912, 2.301, 12.205], [9.595, 8.329, 7.836], [6.825, 8.054, 6.097], [4.415, 6.799, 11.492], [2.78, 1.459, 6.459], [4.308, 1.594, 10.171], [8.992, 4.563, 5.853], [8.147, 5.999, 11.451], [10.44, 6.802, 5.862], [1.281, 0.333, 12.119], [10.389, 5.257, 6.335], [1.097, 9.467, 11.266], [3.793, 6.082, 8.472], [10.167, 8.889, 11.714], [9.424, 3.614, 9.959], [7.073, 0.959, 11.696], [3.939, 5.173, 5.359], [8.042, 10.459, 7.85], [7.034, 8.044, 7.726], [0.086, 0.824, 7.786], [4.993, 6.322, 7.428], [9.786, 8.22, 6.221], [7.77, 4.099, 6.843], [8.161, 8.883, 10.006], [9.235, 4.966, 9.062], [5.114, 0.241, 9.677], [6.305, 4.276, 6.184], [5.329, 0.082, 6.465], [9.278, 3.315, 11.552], [7.97, 1.132, 6.738], [10.423, 5.112, 7.97], [2.316, 8.419, 11.503], [4.623, 5.249, 21.138], [7.158, 7.082, 22.69], [5.749, 7.029, 26.61], [1.218, 4.171, 15.267], [2.198, 1.76, 20.986], [7.153, 3.536, 22.793], [4.621, 0.05, 23.008], [3.346, 3.261, 19.097], [8.512, 1.778, 24.847], [1.792, 8.774, 26.236], [4.378, 0.026, 25.137], [4.647, 3.482, 23.017], [9.626, 3.528, 25.137], [6.126, 5.314, 22.52], [5.79, 5.272, 24.654], [4.652, 7.055, 23.001], [7.392, 8.909, 21.022], [1.95, 6.929, 22.693], [8.191, 7.024, 26.662], [2.94, 0.025, 26.66], [3.263, 5.276, 24.848], [9.886, 8.905, 21.111], [0.499, 7.027, 26.608], [4.037, 5.497, 16.929], [5.749, 3.525, 26.611], [0.542, 8.774, 24.651], [2.94, 3.525, 26.664], [1.791, 5.275, 26.236], [8.191, 0.025, 26.66], [7.044, 8.774, 26.237], [8.159, 3.516, 19.042], [1.792, 1.773, 26.236], [9.156, 8.976, 16.81], [0.54, 5.276, 24.65], [7.182, 0.063, 22.868], [0.808, 8.754, 22.479], [1.968, 3.625, 22.65], [3.263, 1.777, 24.847], [8.514, 8.775, 24.847], [8.511, 5.276, 24.846], [8.559, 7.244, 21.086], [9.868, 3.549, 23.024], [10.172, 6.766, 19.692], [9.904, 0.064, 23.028], [8.19, 3.527, 26.664], [5.79, 1.767, 24.654], [3.492, 7.127, 21.297], [0.539, 1.766, 24.652], [3.496, 3.447, 21.292], [4.676, 1.783, 21.082], [7.042, 1.774, 26.238], [6.057, 8.833, 22.562], [3.375, 0.009, 21.321], [0.762, 5.258, 22.542], [0.795, 1.773, 22.5], [8.579, 3.402, 21.323], [4.377, 3.527, 25.14], [6.036, 1.774, 22.559], [2.94, 7.025, 26.661], [5.791, 8.773, 24.654], [2.213, 8.764, 20.972], [9.628, 0.026, 25.135], [7.043, 5.275, 26.238], [3.263, 8.775, 24.847], [0.5, 3.527, 26.606], [4.378, 7.027, 25.137], [5.75, 0.026, 26.61], [0.499, 0.026, 26.608], [1.903, 0.01, 22.76], [8.622, 0.082, 21.356], [4.681, 8.832, 21.106], [9.628, 7.026, 25.135], [10.345, 4.457, 20.808], [4.143, 3.918, 14.57], [2.83, 6.486, 14.718], [2.814, 1.719, 18.392], [7.401, 1.763, 21.01], [7.782, 10.11, 12.294], [7.718, 5.3, 21.05], [3.773, 8.259, 16.658], [6.558, 9.554, 17.413], [1.682, 6.725, 17.814], [2.21, 4.864, 12.723], [8.93, 3.258, 14.475], [2.093, 5.486, 20.542], [3.48, 0.274, 19.113], [7.466, 4.46, 17.784], [6.62, 3.512, 16.44], [3.414, 6.926, 17.611], [6.244, 3.795, 14.51], [2.64, 4.874, 14.339], [9.905, 1.742, 21.077], [6.526, 5.533, 14.279], [7.914, 7.621, 18.922], [3.301, 1.778, 16.778], [1.138, 1.615, 18.369], [8.055, 9.143, 18.076], [10.338, 2.893, 15.381], [8.606, 10.425, 19.132], [9.875, 6.891, 22.8], [8.658, 5.434, 17.106], [0.464, 1.415, 14.907], [0.658, 5.296, 19.24], [9.807, 2.788, 16.968], [6.316, 5.441, 18.471]]}, "structure_after_r2SCAN": {"cell_angstrom": [10.5, 10.5, 32.0], "elements": "O O O O Si O O Si O O O Si O O Si O O Si O O O O O O O O O O Si O Si O Si O O Si O Si O O O O Si O Si O O Si O O Si Si Si O O Si O O O O O Si Si O Si Si O Si Si Si O O O O O O O O O O O Hf Hf O Hf Hf O O O O O O O O O O O O O Hf O Hf O Hf O O O Hf O O O O Hf O O O O O Hf O Hf O Hf Hf Hf Hf Hf Hf Hf Hf O O O Hf Hf O O Hf O O O Hf O Hf O O O Tc O O O O O O O O O O Tc O Tc Te Tc O O O O O Tc Tc O O O O Te O O", "tags": "101111010100111100110011010010011000100010010101010101110000000101001001112111112221212111222121222222121211122211112212112111112122122222221112111111111111111111111111111111111", "positions_angstrom": [[1.313, 1.937, 9.996], [8.316, 8.392, 5.515], [4.849, 3.982, 11.802], [3.461, 8.366, 19.342], [1.443, 1.906, 11.625], [8.786, 4.728, 12.241], [6.318, 6.711, 5.336], [4.43, 2.393, 11.616], [1.421, 1.264, 5.59], [5.652, 1.571, 12.395], [6.534, 1.057, 6.015], [5.37, 5.598, 6.028], [4.534, 9.436, 10.424], [4.382, 5.063, 9.581], [8.553, 8.88, 11.575], [0.218, 2.838, 12.155], [9.181, 1.003, 5.656], [1.27, 0.757, 8.887], [6.619, 0.625, 10.194], [8.157, 2.179, 11.792], [0.269, 9.429, 5.791], [5.67, 9.144, 5.823], [8.125, 7.443, 12.2], [3.32, 7.447, 9.197], [2.613, 5.385, 7.631], [6.668, 5.615, 10.95], [7.86, 4.992, 8.192], [8.038, 2.604, 7.373], [5.082, 5.401, 10.996], [3.978, 0.631, 5.791], [2.709, 4.539, 6.247], [9.105, 6.181, 10.126], [3.669, 8.062, 10.667], [3.137, 3.019, 6.544], [5.168, 0.045, 8.088], [8.206, 8.943, 8.415], [1.146, 9.86, 9.688], [0.126, 0.5, 6.174], [1.202, 4.577, 5.654], [2.591, 0.856, 7.96], [2.902, 2.382, 12.179], [9.595, 8.329, 7.836], [6.825, 8.054, 6.097], [4.422, 6.837, 11.476], [2.78, 1.459, 6.459], [4.308, 1.635, 10.164], [8.992, 4.563, 5.853], [8.151, 6.012, 11.451], [10.44, 6.802, 5.862], [1.312, 0.368, 12.107], [10.389, 5.257, 6.335], [1.104, 9.495, 11.275], [3.793, 6.082, 8.472], [10.162, 8.942, 11.715], [9.411, 3.616, 9.955], [7.06, 0.995, 11.709], [3.939, 5.173, 5.359], [8.042, 10.459, 7.85], [7.034, 8.044, 7.726], [0.086, 0.824, 7.786], [4.993, 6.322, 7.428], [9.786, 8.22, 6.221], [7.77, 4.099, 6.843], [8.157, 8.896, 10.005], [9.235, 4.966, 9.062], [5.118, 0.281, 9.677], [6.305, 4.276, 6.184], [5.329, 0.082, 6.465], [9.278, 3.328, 11.553], [7.97, 1.132, 6.738], [10.423, 5.112, 7.97], [2.32, 8.442, 11.492], [4.084, 6.598, 21.462], [6.593, 8.435, 23.049], [5.176, 8.374, 26.952], [1.076, 5.026, 15.926], [1.606, 3.138, 21.28], [6.569, 4.879, 23.152], [4.044, 1.37, 23.333], [3.204, 4.521, 19.399], [7.939, 3.123, 25.19], [1.219, 10.12, 26.578], [3.805, 1.371, 25.479], [4.066, 4.834, 23.345], [9.052, 4.873, 25.479], [5.558, 6.664, 22.873], [5.217, 6.617, 24.996], [4.071, 8.41, 23.306], [6.803, 10.238, 21.333], [1.384, 8.223, 22.93], [7.618, 8.369, 27.004], [2.366, 1.37, 27.003], [2.69, 6.621, 25.191], [9.304, 10.265, 21.48], [-0.075, 8.372, 26.95], [2.923, 6.551, 17.121], [5.176, 4.87, 26.954], [-0.032, 10.119, 24.993], [2.366, 4.87, 27.006], [1.218, 6.62, 26.578], [7.617, 1.37, 27.002], [6.471, 10.119, 26.58], [7.586, 4.981, 19.37], [1.219, 3.118, 26.578], [8.224, 10.389, 17.041], [-0.033, 6.621, 24.992], [6.603, 1.4, 23.198], [0.239, 10.096, 22.815], [1.396, 4.992, 22.995], [2.689, 3.122, 25.19], [7.941, 10.12, 25.189], [7.938, 6.622, 25.188], [7.998, 8.595, 21.481], [9.288, 4.893, 23.362], [9.809, 8.11, 20.323], [9.336, 1.417, 23.364], [7.617, 4.872, 27.006], [5.217, 3.112, 24.996], [2.942, 8.464, 21.579], [-0.034, 3.112, 24.994], [2.926, 4.799, 21.651], [4.089, 3.105, 21.443], [6.469, 3.119, 26.58], [5.462, 10.172, 22.884], [2.788, 1.365, 21.672], [0.17, 6.597, 22.925], [0.216, 3.128, 22.824], [7.989, 4.74, 21.695], [3.804, 4.872, 25.482], [5.459, 3.11, 22.906], [2.366, 8.37, 27.004], [5.217, 10.118, 24.996], [1.639, 10.115, 21.302], [9.055, 1.371, 25.477], [6.469, 6.62, 26.58], [2.689, 10.12, 25.189], [-0.074, 4.872, 26.948], [3.804, 8.372, 25.48], [5.176, 1.372, 26.952], [-0.075, 1.371, 26.95], [1.328, 1.371, 23.083], [8.041, 1.425, 21.707], [4.101, 10.162, 21.394], [9.055, 8.371, 25.477], [9.827, 5.689, 21.13], [4.081, 5.002, 15.198], [2.348, 7.337, 14.689], [2.827, 3.085, 18.51], [6.812, 3.124, 21.341], [7.762, 10.13, 12.279], [7.18, 6.646, 21.402], [3.206, 9.357, 16.743], [5.746, 10.728, 18.153], [0.977, 8.299, 18.068], [2.058, 5.07, 13.405], [9.238, 4.164, 14.959], [1.636, 6.673, 20.737], [2.95, 1.631, 19.408], [7.008, 5.741, 17.953], [6.418, 4.495, 16.69], [2.688, 8.167, 17.812], [5.904, 4.333, 14.824], [2.428, 5.702, 14.911], [9.316, 3.075, 21.408], [6.431, 5.833, 14.127], [7.532, 8.839, 19.282], [3.996, 2.972, 17.192], [1.207, 3.274, 17.773], [7.378, 10.418, 18.506], [10.238, 3.619, 16.224], [8.044, 11.722, 19.459], [9.308, 8.251, 23.192], [8.218, 6.688, 17.289], [0.057, 1.994, 15.904], [0.073, 6.594, 19.633], [9.144, 3.734, 17.55], [5.726, 6.732, 18.343]]}, "run_times": ["melt and quench of 2 cells with the learned potential PET-MAD, 64 runs (177 atoms): 2,347 to 5,969 s each on 4 vCPUs (AMD EPYC, Intel Xeon).", "r²SCAN relaxation, 125 runs (177 atoms): 145 to 1,381 s each on 16 vCPUs (AMD EPYC, Intel Xeon).", "HSE06 single point, 3 runs (177 atoms): 746 to 1,164 s each on 16 vCPUs (AMD EPYC)."]}